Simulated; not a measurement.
{"material": "amorphous Zr₄₁Hf₃₇La₂₂ oxide", "nominal_atomic_percent": {"Hf": 12.8, "La": 7.61, "O": 65.4, "Zr": 14.19}, "how_its_cells_were_made": "The learned potential PET-MAD-S 1.6 cooled 6 melts of about 101 atoms (starting temperature 4200 to 4500 K) at 93 to 300 K/ps, with its pressure corrected to DFT's, to 45% of their starting temperature, and then to 300 K in a few ps. VASP, in r²SCAN+rVV10 without spin, then relaxed each glass's atoms and volume at 0 K. Springs kept the hot anions from pairing. So fast a quench leaves more disorder than a real glass has, and the composition may really crystallise or unmix.", "cell": "Number 6 of 6. One cell's values scatter about the glass's.", "atoms_in_the_cell": {"Hf": 13, "La": 6, "O": 63, "Zr": 14}, "structure": {"method": "A learned potential's quench, last relaxed in r²SCAN+rVV10 by our DFT code.", "cubic_cell_side_angstrom": 10.884, "positions_angstrom": {"Hf": [[7.78, 8.85, 10.43], [10.17, 7.52, 1.59], [9.06, 0.31, 5.66], [2.64, 6.49, 1.17], [1.97, 0.46, 10.41], [9.33, 5.22, 7.04], [10.13, 10.82, 1.23], [10.69, 8.19, 9.02], [5.77, 4.06, 2.28], [9.17, 5.77, 3.92], [7.66, 9.28, 3.12], [5.8, 6.38, 10.7], [2.57, 4.55, 4.18]], "La": [[3.69, 2.19, 6.95], [7.13, 8.2, 6.92], [3.75, 8.38, 4.93], [0.72, 3.24, 1.49], [6.53, 1.18, 0.57], [3.84, 8.76, 8.69]], "O": [[8.02, 10.72, 7.22], [10.04, 9.12, 10.88], [8.81, 8.64, 8.68], [10.42, 1.21, 7.28], [9.45, 2.18, 4.97], [5.79, 1.3, 6.11], [1.24, 0.26, 1.79], [2.41, 0.9, 8.52], [10.8, 1.02, 10.41], [9.28, 6.86, 5.7], [2.03, 4.84, 10.83], [1.31, 2.78, 3.79], [2.18, 3.9, 6.07], [3.52, 7.88, 2.45], [1.81, 1.23, 5.84], [10.25, 4.58, 5.28], [0.9, 7.23, 0.42], [1.3, 9.61, 9.19], [8.27, 7.39, 3.01], [8.12, 10.26, 1.24], [5.05, 2.88, 0.8], [6.18, 2.14, 3.14], [2.05, 6.56, 8.37], [8.71, 9.25, 5.01], [3.63, 10.31, 0.01], [4.38, 4.17, 3.69], [6.36, 8.16, 1.0], [9.75, 1.7, 2.15], [4.79, 5.26, 9.18], [10.85, 7.0, 3.52], [9.87, 5.23, 2.0], [8.76, 6.96, 0.22], [6.09, 9.27, 4.56], [3.99, 7.54, 10.78], [6.46, 10.33, 9.91], [6.8, 5.58, 1.44], [7.19, 4.97, 9.84], [0.0, 3.76, 7.71], [7.74, 3.18, 1.37], [1.84, 5.22, 2.49], [10.18, 3.87, 10.3], [5.45, 9.9, 7.54], [5.41, 2.38, 8.82], [0.01, 10.63, 5.13], [8.02, 1.5, 9.54], [4.33, 5.23, 0.98], [7.4, 5.79, 7.15], [4.62, 7.26, 6.97], [4.92, 4.24, 6.72], [1.64, 9.15, 4.14], [7.83, 0.44, 3.97], [2.85, 6.23, 5.24], [7.71, 4.35, 3.79], [3.66, 0.17, 4.07], [6.44, 7.7, 9.31], [10.02, 9.34, 2.71], [2.79, 9.58, 6.69], [0.07, 8.77, 7.02], [10.28, 6.22, 8.53], [5.77, 10.4, 2.3], [8.34, 3.45, 7.71], [2.46, 2.29, 0.11], [2.69, 3.89, 8.53]], "Zr": [[8.25, 2.44, 3.32], [0.38, 2.8, 5.84], [1.69, 0.24, 3.87], [5.64, 0.49, 4.28], [8.53, 4.86, 0.45], [3.79, 3.76, 10.35], [10.63, 8.49, 4.88], [1.21, 10.56, 7.22], [1.02, 4.96, 9.09], [4.59, 9.09, 1.29], [6.47, 0.59, 8.13], [6.43, 4.25, 8.08], [3.48, 5.6, 7.14], [9.69, 2.26, 8.95]]}}, "density": {"method": "The volume that VASP's r²SCAN+rVV10 gave after the learned potential's quench.", "known_error": "It was 4% from the measured density (root mean square) in 45 oxide glasses and dense films.", "g_per_cm3": 7.0}, "thermal_conductivity": {"method": "Calculated by the harmonic theory of Allen and Feldman, in r²SCAN+rVV10 without spin, by our plane-wave PAW DFT code. That relaxed the cell's atoms again at its volume, to 0.003 eV/Å, and found its force constants by perturbation theory, at 500 eV and Γ. They were interpolated to 4×4×4 wavevectors, with the long-ranged forces of the Born charges. A mode's diffusivity sums its couplings to the others by the heat flux, and we gave that sum's delta function a Gaussian's standard deviation of 1.1 meV, which is four spacings of the lower half of the modes. The modes have Bose–Einstein statistics, and the structure is frozen at every temperature. Anharmonicity, the long free paths of sound waves, any electrons' heat and a film's interfaces are left out.", "known_error": "It usually reads low, and it failed its check on films. For about 55 bulk oxide glasses at room temperature, it gave a median 0.8 of the measured value, and 0.65 to 1.1 for eight in ten. About a quarter of those were measured as diffusivities, which we multiplied by our own heat capacities. For 19 oxide and nitride films the median was 0.8 too, but that range was 0.5 to 1.6, and it predicted the changes between one laboratory's films no better than assuming none. In–Zn and In–Ga–Zn oxides read 0.45 to 0.75, and no oxide of Hf or Zr could be checked. Other temperatures are nearly unchecked, and the cold values can be much lower still, as Si₃N₄'s was at 100 K.", "at_300_k_w_per_m_k": 0.805, "along_x_y_and_z_at_300_k_w_per_m_k": [0.831, 0.806, 0.777], "by_temperature_w_per_m_k": {"100 K": 0.386, "150 K": 0.544, "200 K": 0.661, "250 K": 0.745, "300 K": 0.805, "400 K": 0.878, "500 K": 0.919, "600 K": 0.943}}, "dielectric_response": {"method": "Perturbation theory in r²SCAN+rVV10 by our DFT code, on a shifted 2×2×2 mesh, with the ions' part from the harmonic modes at Γ. One soft mode can dominate that part in a cell.", "known_error": "These weren't themselves checked against measurements. In 356 oxide cells both constants were a median 2% above those of a method in VASP, whose static constant erred by about 25% against measured oxides. That one was 1.6 to 1.8 times too high for five of nine films with much La or Zr, and only 0.4 to 0.6 of the four highest measured constants, those of Nb₂O₅, SrTa₂O₆, LaLuO₃ and a bismuth borate.", "electronic_dielectric_constant": 4.37, "static_dielectric_constant": 19.9, "mean_born_charges_e": {"Hf": 4.9, "La": 4.3, "O": -2.54, "Zr": 5.04}}, "notes_on_the_results": {"remarks": ["1 of the 6 melts showed Bragg peaks at first, and ended amorphous only when cooled again, faster."]}, "run_times": ["r²SCAN+rVV10 relaxation, perturbation theory with a field and Allen–Feldman sums in our DFT code (96 atoms): 634 s on 16 vCPUs (AMD EPYC)."]}